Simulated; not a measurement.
{"formula": "C3H3KO3", "space_group": "P2_1/c", "property": "dielectric response", "method": {"name": "r²SCAN perturbation theory for the field, and r²SCAN+rVV10 finite displacements for the vibrations, at 0 K", "program": "dft"}, "notes": ["Harmonic stretches of bonds to H lie several per cent above the real ones.", "Any group that turns in the real crystal, and would add to the static permittivity, is held here in one orientation.", "The indices and the reflectance, at normal incidence, hold well below the gap and above the vibrations, and the polarisability is by Clausius and Mossotti's relation. A single permittivity is a mean over directions, and the single index and the reflectance follow from the mean electronic permittivity. The principal indices are listed lowest first, and the birefringence is their spread.", "Tensors have x along a and y in the plane of a and b, and a Born tensor is that of the atom at its site's listed position, with a row for each direction of the field. An element's sites are numbered in the structure's order.", "The listed frequencies are harmonic, at Γ and transverse, with each degenerate set given once. Stability away from Γ wasn't calculated.", "The remaining notes are on the crystal's structure and ground state.", "The gap in r²SCAN+rVV10 is typically 20 to 30% too narrow, by our tests."], "caution": "Some of these results are doubtful; see the notes after them.", "structure": {"cell": {"a": 3.891, "b": 5.828, "c": 21.342, "beta": 95.84}, "sites": [["K", "4e", 0.1712, 0.1291, 0.1934], ["H", "4e", 0.2241, 0.709, 0.0012], ["H", "4e", 0.3224, 0.5789, 0.5617], ["H", "4e", 0.342, 0.2292, 0.9678], ["C", "4e", 0.3772, 0.5738, 0.093], ["C", "4e", 0.391, 0.7463, 0.5435], ["C", "4e", 0.4012, 0.114, 0.343], ["O", "4e", 0.2009, 0.0984, 0.5855], ["O", "4e", 0.3165, 0.1825, 0.8302], ["O", "4e", 0.3326, 0.5594, 0.8095]], "relaxed_in": "r²SCAN+rVV10", "starting_structure": "a measured one from the Crystallography Open Database"}, "values": {"static_permittivity": 3.73, "electronic_permittivity": 2.21, "ionic_permittivity": 1.52, "refractive_index": 1.49, "principal_refractive_indices": [1.414, 1.509, 1.535], "birefringence": 0.121, "reflectance_below_the_gap": 0.038, "electronic_polarisability_Å3_per_formula_unit": 8.27, "static_permittivity_tensor": [[3.67, 0, -0.2], [0, 3.72, 0], [-0.2, 0, 3.79]], "electronic_permittivity_tensor": [[2.06, 0, 0.12], [0, 2.36, 0], [0.12, 0, 2.22]], "born_charges_e": [{"site": "K", "mean": 1.21, "tensor": [[1.15, 0.05, -0.02], [0.03, 1.35, -0.03], [0, -0.09, 1.13]]}, {"site": "H1", "mean": 0.08, "tensor": [[0.12, -0.02, -0.01], [0.01, 0.08, 0.05], [-0.02, 0.02, 0.04]]}, {"site": "H2", "mean": 0.08, "tensor": [[0.12, -0.06, 0.04], [-0.09, 0.06, 0.07], [-0.01, 0.06, 0.06]]}, {"site": "H3", "mean": 0.09, "tensor": [[0.01, 0, 0], [-0.01, 0.14, 0.06], [-0.01, 0, 0.11]]}, {"site": "C1", "mean": 0.96, "tensor": [[0.77, 0.55, 0.09], [0.53, 1.15, -0.26], [0.15, -0.24, 0.97]]}, {"site": "C2", "mean": -0.28, "tensor": [[-0.13, 0.13, 0.05], [0.13, -0.37, -0.32], [0.07, -0.28, -0.34]]}, {"site": "C3", "mean": 1.35, "tensor": [[0.52, -0.08, 0.38], [-0.16, 2.42, 0.31], [0.39, 0.26, 1.13]]}, {"site": "O1", "mean": -0.97, "tensor": [[-0.9, 0.47, -0.14], [0.48, -1.18, 0.06], [-0.19, 0.05, -0.84]]}, {"site": "O2", "mean": -1.26, "tensor": [[-0.85, -0.19, -0.21], [-0.37, -1.96, -0.42], [-0.15, -0.05, -0.97]]}, {"site": "O3", "mean": -1.26, "tensor": [[-0.8, 0.06, -0.18], [0.15, -1.7, 0.68], [-0.24, 0.39, -1.29]]}], "infrared_active_frequencies_cm-1": [27, 38, 60, 64, 76, 79, 102, 109, 114, 120, 129, 135, 169, 176, 183, 197, 198, 201, 202, 292, 296, 371, 371, 420, 421, 551, 551, 630, 636, 743, 743, 830, 831, 972, 973, 1024, 1024, 1188, 1198, 1352, 1355, 1397, 1402, 1430, 1432, 1453, 1453, 1635, 1655, 1734, 1734, 3019, 3019, 3086, 3086, 3134, 3134], "permittivity_that_each_adds": [0.0, 0.1, 0.0, 0.04, 0.0, 0.14, 0.04, 0.08, 0.01, 0.0, 0.08, 0.14, 0.23, 0.1, 0.05, 0.05, 0.14, 0.07, 0.02, 0.02, 0.0, 0.03, 0.0, 0.0, 0.01, 0.0, 0.0, 0.02, 0.0, 0.01, 0.0, 0.01, 0.0, 0.0, 0.0, 0.0, 0.0, 0.01, 0.0, 0.0, 0.01, 0.01, 0.0, 0.0, 0.0, 0.0, 0.0, 0.04, 0.0, 0.01, 0.0, 0.0, 0.0, 0.0, 0.0, 0.0, 0.0], "other_optical_frequencies_cm-1": [25, 28, 49, 50, 54, 72, 73, 88, 90, 95, 98, 118, 122, 129, 136, 174, 182, 188, 189, 195, 199, 202, 288, 289, 368, 370, 424, 426, 548, 549, 634, 635, 738, 738, 832, 835, 974, 974, 1019, 1019, 1203, 1203, 1375, 1375, 1403, 1403, 1427, 1427, 1455, 1455, 1635, 1657, 1724, 1724, 3019, 3019, 3086, 3086, 3134, 3134], "highest_polar_longitudinal_frequency_cm-1": 3134}, "ground_state": {"method": "r²SCAN+rVV10", "program": "dft", "energy_above_hull_meV_per_atom": 174, "magnetic_order": "none"}, "notes_on_the_results": {"notes": ["Light that passes straight through the layers has indices of 1.434 and 1.535, which differ by 0.102.", "For a field straight across the layers the static permittivity is 3.79. Of the 1.52 that the ions add to the mean permittivity, 0.23 comes from the vibration at 169 cm⁻¹ (kinetic energy 64% K and 24% O), 0.14 from that at 79 cm⁻¹ (55% O, 25% C and 12% K) and 0.14 from that at 135 cm⁻¹ (76% O and 18% K). The lowest vibration that adds 0.1 or more is at 38 cm⁻¹ (39% C, 37% O and 19% K), and adds 0.10. The polar vibrations' mean frequency, weighted by what each adds and taken over inverse squares, is 101 cm⁻¹.", "The lowest optical vibration's kinetic energy is 43% O, 42% K and 15% C, and the highest one's 90% H.", "The lowest vibration at Γ, at 25 cm⁻¹, is too near zero to tell whether the crystal would distort.", "The structure's symmetry forbids piezoelectricity.", "The remaining notes are on the crystal's structure and ground state.", "Its volume ends 6% smaller than in the measured structure from which it began. The calculation leaves out thermal and zero-point expansion."], "on_the_method": {"known_error": "In our tests against measurements, in r²SCAN, electronic permittivities of main-group and closed-shell compounds were typically 4% too high (65 crystals), and static ones under 20 were 4% off (85, mostly measured at room temperature), but no tested crystal was molecular or hydrogen-bonded."}}, "run_times": {"this_property": ["r²SCAN+rVV10 finite-difference Γ-point phonons with their ground state (40 atoms, 30 k-points): 4.8 min on 16 vCPUs (AMD EPYC).", "r²SCAN DFPT permittivity and Born charges with their ground state (40 atoms, 30 k-points, further k-points of its own for the field's response): 22 s on 16 vCPUs (Intel Xeon).", "Together these used 82 vCPU-minutes."]}}